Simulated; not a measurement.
{"formula": "Cs2NpBr4Cl2", "space_group": "C2/m", "property": "Bader charges", "method": {"name": "r²SCAN+U (U = 1 eV on Np), with Bader's analysis of the density", "program": "our DFT code", "known_error": "In our tests on over 100 crystals, our DFT code's and VASP's mean charges of an element differed by 0.01 e in the median, and by about 0.3 e at most, in perchlorates, where our DFT code's match a calculation with all the electrons."}, "notes": ["A Bader charge is not an oxidation state: in a salt it's usually smaller, and in an alloy it also counts how the atoms share the space.", "Our own script averages the atoms' charges, and gives any maximum of the density on a bond between two like atoms of a non-metal or metalloid to those atoms.", "The values leave out spin–orbit coupling.", "The remaining notes are on the crystal's structure and ground state.", "The ground state's moments on neptunium are the spins alone, without the orbital moments that spin–orbit coupling brings. The real moments on neptunium, and their order, may be quite different, or they may vanish.", "With spin–orbit coupling a gap in r²SCAN+U is usually too narrow, so it needn't be nearer the real one than the gap without.", "r²SCAN+U can choose the wrong magnetic order, or give one to a crystal that really has none."], "caution": "The crystal's structure or ground state is in some doubt; see the notes after the results.", "values": {"mean_charges_e": {"Cs": 0.88, "Np": 2.23, "Br": -0.66, "Cl": -0.68}, "mean_basin_volumes_Å3": {"Cs": 40.0, "Np": 19.0, "Br": 40.5, "Cl": 34.9}}, "structure": {"cell": {"a": 13.296, "b": 7.859, "c": 6.348, "beta": 91.99}, "sites": [["Cs", "4i", 0.3318, 0, 0.7357], ["Np", "2a", 0, 0, 0], ["Br", "8j", 0.0879, 0.2536, 0.7636], ["Cl", "4i", 0.1615, 0, 0.243]], "relaxed_in": "r²SCAN+U (U = 1 eV on Np)", "starting_structure": "a calculated one from the Alexandria database"}, "ground_state": {"method": "r²SCAN+U", "program": "our DFT code", "energy_above_hull_meV_per_atom": 7, "magnetic_order": "antiferromagnetic", "kind_of_order_is_decided_in_this_method": false}, "notes_on_the_results": {"notes": ["The remaining notes are on the crystal's structure and ground state.", "The magnetic order is undecided, since the lowest states are too close to rank with confidence.", "The gap depends on the order: in r²SCAN+U and on the same k-points, another state, with a net moment of 3.0 μB per formula unit, has a gap that is 0.20 eV narrower."]}, "run_times": {"this_property": ["Our DFT code, r²SCAN+U single point with Bader charges (18 atoms, 64 k-points, spin-polarised): 94 s on 16 vCPUs (Intel Xeon)."]}}